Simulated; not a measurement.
{"formula": "TlCu3S3", "space_group": "Pm-3n", "property": "relaxed structure and formation energy", "method": {"name": "r²SCAN", "program": "our DFT code", "known_error": "On compounds other than oxides and halides in our tests, it missed measured formation enthalpies by 0.06 eV per atom and volumes by 1.6% on average. Its competing phases and elements may have used any of our builds. Put on one zero, their energies agreed within 0.13 meV per atom in nine of ten, but about one magnetic run in fifty ended in another state."}, "notes": ["A learned potential took the relaxation's first steps, and DFT finished it. No distortion of lower symmetry was looked for, except any that an order of spins or orbitals brings, so the crystal may be unstable against one.", "The values with spin–orbit coupling rest on a further run, with no atom moved. All the others leave it out. In our tests on six compounds, our DFT code and VASP differed by 0.01 eV per atom on average in the coupling's effect on the formation energy.", "The hull is built from a list of measured and predicted phases of these elements, in the same method. Most of those were relaxed by a learned potential and then loosely by DFT, which in a few left the potential's cell as it was.", "In our tests the cohesive energies of 22 transition metals missed by 0.4 eV per atom on average, and a compound carries its elements' errors in proportion.", "Without spin–orbit coupling, which lowers free atoms of Tl, Pb, Bi and Po, the cohesive energy is too high.", "The states at the Fermi level are averaged over about 0.1 eV.", "The formation energy is relative to hcp Tl, fcc Cu and orthorhombic S₈.", "Our list of phases has no other structure of this formula, so none was compared."], "values": {"formation_energy_eV_per_atom": -0.33, "energy_above_hull_meV_per_atom": 4, "cohesive_energy_eV_per_atom": 3.56, "band_gap_eV": 0.0, "states_at_fermi_level_per_eV_per_atom": 0.64, "unenhanced_sommerfeld_coefficient_mJ_per_K2_per_mol_of_atoms": 1.5, "density_g_per_cm3": 6.11, "volume_Å3_per_atom": 19.09, "magnetic_order": "none", "formation_energy_with_spin_orbit_eV_per_atom": -0.306, "band_gap_with_spin_orbit_eV": 0.0, "states_at_fermi_level_with_spin_orbit_per_eV_per_atom": 0.62, "dimensions_of_bonding": 3, "is_polar": false, "nearest_neighbours_Å": {"Cu–S": 2.28, "Tl–Cu": 3.6}, "neighbours": {"Tl": "12 Cu at 3.60 Å", "Cu": "4 S at 2.28 Å, 2 Cu at 3.22 Å and 4 Tl at 3.60 Å [CuS₄ tetrahedron, angles 90 to 120°]", "S": "4 Cu at 2.28 Å"}, "lowest_mixture_of_other_formulas": [{"formula": "TlCu2S2", "space_group": "I4/mmm", "share_of_atoms": 0.714, "formation_energy_eV_per_atom": -0.351, "structure_is_from": "the Materials Project"}, {"formula": "CuS", "space_group": "R-3m", "share_of_atoms": 0.286, "formation_energy_eV_per_atom": -0.293, "structure_is_from": "our own calculations"}], "energy_above_that_mixture_meV_per_atom": 4}, "structure": {"cell": {"a": 6.441}, "sites": [["Tl", "2a", 0, 0, 0], ["Cu", "6c", 0.25, 0, 0.5], ["S", "6d", 0.25, 0.5, 0]], "relaxed_in": "r²SCAN", "before_relaxation": {"source": "a calculated one from the Alexandria database", "space_group": "Pm-3n", "cell": {"a": 6.494}, "sites": [["Tl", "2a", 0, 0, 0], ["Cu", "6c", 0.25, 0, 0.5], ["S", "6d", 0.25, 0.5, 0]]}}, "notes_on_the_results": {"notes": ["Through its 4 S, Cu shares edges with 2 Cu, and corners with 8 Cu (Cu–S–Cu 120°). That count leaves out Tl.", "The CuS in the mixture lies 8 meV per atom below a measured form, which is in space group P6_3/mmc (COD 9009723).", "The relaxed crystal is itself among the listed phases, one from Alexandria.", "No lower state came from starting with parallel or opposed spins. The first, coarse run had moments, which died in the relaxation."]}, "run_times": {"relaxation_and_ground_state": ["The learned potential PET-MAD, first guess at the structure, which DFT may not use (14 atoms): 11 s on 4 vCPUs (Intel Xeon).", "Our DFT code, r²SCAN single point, 7 runs (14 atoms): from 6 s (128 k-points, light settings) to 54 s (128 k-points, spin-polarised, light settings) on 4 vCPUs, summing to 3.4 min.", "Our DFT code, r²SCAN single point, 3 runs (28 atoms, spin-polarised, light settings): from 10 s (4×4×4 k-mesh) to 16 s (64 k-points) on 16 vCPUs (AMD EPYC), summing to 40 s.", "Our DFT code, r²SCAN relaxation, 3 runs (14 atoms): from 7 s (500 k-points, 2 steps) to 14 s (128 k-points, spin-polarised, 4 steps) on 16 vCPUs, summing to 35 s.", "Our DFT code, r²SCAN single point with band energies, 2 runs (14 atoms, 256 k-points, bands at 44 k-points): 5 to 7 s each on 16 vCPUs (AMD EPYC).", "Our DFT code, r²SCAN single point with density of states (14 atoms, 5×5×5 k-mesh, 10×10×10 k-mesh for the density of states): 40 s on 4 vCPUs (Intel Xeon).", "Our DFT code, r²SCAN+SOC single point with density of states (14 atoms, 5×5×5 k-mesh, 10×10×10 k-mesh for the density of states): 31 s on 16 vCPUs (Intel Xeon).", "Together these used 49 vCPU-minutes."]}}